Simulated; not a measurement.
{"formula": "Sr4Mn3O8Cl2", "space_group": "I4/mmm", "property": "infrared spectrum", "method": {"name": "r²SCAN+U (U = 1.7 eV on Mn), from the harmonic vibrations at Γ and the Born charges, with those charges from Berry phases, and with the electronic permittivity in HSE06", "program": "dft", "known_error": "In our tests of r²SCAN on 200 measured infrared and Raman lines of 41 crystals, half of the frequencies were within 1.6% and nine in ten within 7%, soft ones worst, but no intensity was compared with a measurement; none of those tests was on a magnet."}, "notes": ["In our tests HSE06's electronic permittivity was 5% below the measured one in MnO, and 7 to 25% below PBEsol+U's in four oxides.", "By symmetry, the optical modes are 6A1g + B1g + 7Eg, seen in Raman spectra alone; 7A2u + 9Eu, seen in infrared spectra alone; and 2B2u, seen in neither.", "Only a few kinds of bond are examined in naming a mode's motion, so it may also stretch others.", "The magnetic order has less symmetry than the atoms, and the modes are averaged over its domains, so any splitting that it causes is left out.", "The lines are at their harmonic, transverse frequencies. Stability away from Γ wasn't calculated. Intensities are areas, averaged over directions and for a mole of the formula as it's written. A relative one has the largest as 100, and is null where symmetry forbids the line. Brackets give the direction of the field that is absorbed. Only the main shares of the kinetic energy are given.", "The remaining notes are on the crystal's structure and ground state.", "In our tests on oxides, the gap in r²SCAN with a U missed measured ones by 0.5 eV on average, and was about as often too wide as too narrow.", "r²SCAN+U can choose the wrong magnetic order, or give one to a crystal that really has none."], "caution": "Some of these results are doubtful; see the notes after them.", "values": {"infrared_active_lines": 16, "strongest_line_cm-1": 523, "its_intensity_km_per_mol": 4212, "total_intensity_km_per_mol": 16960, "highest_polar_longitudinal_frequency_cm-1": 707, "lines": [{"frequency_cm-1": 59, "symmetry": "Eg", "relative_intensity": null, "raman_active": true, "kinetic_energy": "Sr 54%, Mn 20%"}, {"frequency_cm-1": 74, "symmetry": "Eu (⊥ c)", "relative_intensity": 0, "raman_active": false, "kinetic_energy": "Sr 64%, Cl 15%"}, {"frequency_cm-1": 87, "symmetry": "A1g", "relative_intensity": null, "raman_active": true, "kinetic_energy": "Sr 58%, Cl 17%"}, {"frequency_cm-1": 103, "symmetry": "A2u (∥ c)", "relative_intensity": 4, "raman_active": false, "kinetic_energy": "Sr 49%, Cl 44%"}, {"frequency_cm-1": 107, "symmetry": "Eg", "relative_intensity": null, "raman_active": true, "kinetic_energy": "Sr 96%"}, {"frequency_cm-1": 157, "symmetry": "Eu (⊥ c)", "relative_intensity": 1, "raman_active": false, "kinetic_energy": "Cl 40%, Mn 30%, O 16%"}, {"frequency_cm-1": 165, "symmetry": "Eu (⊥ c)", "relative_intensity": 16, "raman_active": false, "kinetic_energy": "Mn 36%, O 32%, Sr 24%"}, {"frequency_cm-1": 167, "symmetry": "A1g", "relative_intensity": null, "raman_active": true, "kinetic_energy": "Sr 94%"}, {"frequency_cm-1": 167, "symmetry": "Eg", "relative_intensity": null, "raman_active": true, "kinetic_energy": "Mn 40%, Cl 33%, O 16%"}, {"frequency_cm-1": 168, "symmetry": "A2u (∥ c)", "relative_intensity": 8, "raman_active": false, "kinetic_energy": "Sr 49%, Cl 43%"}, {"frequency_cm-1": 180, "symmetry": "A2u (∥ c)", "relative_intensity": 3, "raman_active": false, "kinetic_energy": "Mn 41%, Sr 40%, O 18%"}, {"frequency_cm-1": 195, "symmetry": "Eu (⊥ c)", "relative_intensity": 7, "raman_active": false, "kinetic_energy": "Sr 47%, Cl 27%, Mn 20%"}, {"frequency_cm-1": 199, "symmetry": "A1g", "relative_intensity": null, "raman_active": true, "kinetic_energy": "Cl 61%, Mn 24%"}, {"frequency_cm-1": 202, "symmetry": "Eg", "relative_intensity": null, "raman_active": true, "kinetic_energy": "Cl 51%, Sr 38%"}, {"frequency_cm-1": 235, "symmetry": "B2u", "relative_intensity": null, "raman_active": false, "kinetic_energy": "O 100%"}, {"frequency_cm-1": 237, "symmetry": "B1g", "relative_intensity": null, "raman_active": true, "kinetic_energy": "O 100%"}, {"frequency_cm-1": 239, "symmetry": "A1g", "relative_intensity": null, "raman_active": true, "kinetic_energy": "Mn 41%, Sr 38%, Cl 16%"}, {"frequency_cm-1": 260, "symmetry": "A2u (∥ c)", "relative_intensity": 0, "raman_active": false, "kinetic_energy": "Mn 55%, O 33%"}, {"frequency_cm-1": 263, "symmetry": "Eu (⊥ c)", "relative_intensity": 73, "raman_active": false, "kinetic_energy": "O 69%, Mn 31%", "motion": "stretches Mn–O"}, {"frequency_cm-1": 285, "symmetry": "Eg", "relative_intensity": null, "raman_active": true, "kinetic_energy": "O 98%"}, {"frequency_cm-1": 292, "symmetry": "B2u", "relative_intensity": null, "raman_active": false, "kinetic_energy": "O 100%"}, {"frequency_cm-1": 295, "symmetry": "Eu (⊥ c)", "relative_intensity": 42, "raman_active": false, "kinetic_energy": "O 80%, Mn 20%"}, {"frequency_cm-1": 348, "symmetry": "Eg", "relative_intensity": null, "raman_active": true, "kinetic_energy": "O 75%, Mn 24%"}, {"frequency_cm-1": 348, "symmetry": "Eu (⊥ c)", "relative_intensity": 85, "raman_active": false, "kinetic_energy": "O 75%, Mn 24%"}, {"frequency_cm-1": 378, "symmetry": "A2u (∥ c)", "relative_intensity": 22, "raman_active": false, "kinetic_energy": "O 73%, Mn 24%"}, {"frequency_cm-1": 452, "symmetry": "A1g", "relative_intensity": null, "raman_active": true, "kinetic_energy": "O 77%, Mn 19%"}, {"frequency_cm-1": 460, "symmetry": "A2u (∥ c)", "relative_intensity": 2, "raman_active": false, "kinetic_energy": "O 61%, Mn 39%"}, {"frequency_cm-1": 486, "symmetry": "Eu (⊥ c)", "relative_intensity": 27, "raman_active": false, "kinetic_energy": "O 100%", "motion": "stretches Mn–O"}, {"frequency_cm-1": 523, "symmetry": "Eg", "relative_intensity": null, "raman_active": true, "kinetic_energy": "O 94%", "motion": "stretches Mn–O"}, {"frequency_cm-1": 523, "symmetry": "Eu (⊥ c)", "relative_intensity": 100, "raman_active": false, "kinetic_energy": "O 95%", "motion": "stretches Mn–O"}, {"frequency_cm-1": 579, "symmetry": "A1g", "relative_intensity": null, "raman_active": true, "kinetic_energy": "O 95%", "motion": "stretches Mn–O"}, {"frequency_cm-1": 625, "symmetry": "A2u (∥ c)", "relative_intensity": 11, "raman_active": false, "kinetic_energy": "O 89%", "motion": "stretches Mn–O"}]}, "structure": {"cell": {"a": 3.834, "c": 32.797}, "sites": [["Sr", "4e", 0, 0, 0.323], ["Sr", "4e", 0, 0, 0.4427], ["Mn", "2a", 0, 0, 0], ["Mn", "4e", 0, 0, 0.1189], ["O", "4c", 0, 0.5, 0], ["O", "4e", 0, 0, 0.0585], ["O", "8g", 0, 0.5, 0.127], ["Cl", "4e", 0, 0, 0.2146]], "relaxed_in": "r²SCAN+U (U = 1.7 eV on Mn)", "starting_structure": "a calculated one from the Materials Project"}, "ground_state": {"method": "r²SCAN+U", "program": "dft", "energy_above_hull_meV_per_atom": 0, "magnetic_order": "antiferromagnetic"}, "notes_on_the_results": {"notes": ["The second strongest line, at 348 cm⁻¹, is 85% as strong as the strongest, so a small error could make them change places.", "The Born charges, as means over directions and each element's atoms, are 2.46 for Sr, 4.29 for Mn, −2.47 for O and −1.45 for Cl. A line's dipole needn't follow from the mean Born charges, since their principal values run from 1.52 to 3.31 for Sr, from 2.03 to 6.56 for Mn, from −6.00 to −0.63 for O and from −1.89 to −1.23 for Cl."]}, "run_times": {"this_property": ["r²SCAN+U finite-difference Γ-point phonons with their ground state (34 atoms, 60 k-points, spin-polarised): 11 min on 16 vCPUs (AMD EPYC).", "r²SCAN+U single point with Berry-phase polarisation, 23 runs (34 atoms, 7×7×7 k-mesh, spin-polarised): 47 s to 7.7 min each on 16 vCPUs (AMD EPYC), summing to 94 min.", "HSE06 single point (34 atoms, 20 k-points, spin-polarised): 13 min on 16 vCPUs (Intel Xeon).", "HSE06 DFPT permittivity and Born charges with their ground state (34 atoms, 20 k-points, further k-points of its own for the field's response, spin-polarised): 18 min on 32 vCPUs (AMD EPYC).", "Together these used 41 vCPU-hours."]}}